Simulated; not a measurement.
{"formula": "Sr3Pt4In2", "space_group": "C2/m", "property": "Bader charges", "method": {"name": "r²SCAN, with Bader's analysis of the density", "program": "our DFT code", "known_error": "In our tests on over 100 crystals, our DFT code's and VASP's mean charges of an element differed by 0.01 e in the median, and by about 0.3 e at most, in perchlorates, where our DFT code's match a calculation with all the electrons."}, "notes": ["Sites are numbered by element in the order of the structure's list, and are given only where an element's atoms differ by 0.05 e or more.", "A Bader charge is not an oxidation state: in a salt it's usually smaller, and in an alloy it also counts how the atoms share the space.", "Our own script averages the atoms' charges, and gives any maximum of the density on a bond between two like atoms of a non-metal or metalloid to those atoms.", "Electrons between the atoms, as in an electride, count as an atom's unless the density has a maximum there.", "The values leave out spin–orbit coupling."], "values": {"mean_charges_e": {"Sr": 1.39, "Pt": -1.2, "In": 0.31}, "charges_of_unlike_sites_e": {"Sr1": 1.44, "Sr2": 1.36, "Pt1": -1.25, "Pt2": -1.14}, "mean_basin_volumes_Å3": {"Sr": 19.7, "Pt": 29.1, "In": 23.6}}, "structure": {"cell": {"a": 10.995, "b": 4.558, "c": 9.038, "beta": 99.98}, "sites": [["Sr", "2a", 0, 0, 0], ["Sr", "4i", 0.3777, 0, 0.617], ["Pt", "4i", 0.0866, 0, 0.6292], ["Pt", "4i", 0.2688, 0, 0.9135], ["In", "4i", 0.3162, 0, 0.2232]], "relaxed_in": "r²SCAN", "starting_structure": "a calculated one from the Alexandria database"}, "ground_state": {"method": "r²SCAN", "program": "our DFT code", "energy_above_hull_meV_per_atom": 49, "magnetic_order": "none"}, "run_times": {"this_property": ["Our DFT code, r²SCAN single point with Bader charges (9 atoms, 450 k-points): 16 s on 16 vCPUs (AMD EPYC)."]}}